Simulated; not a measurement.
{"formula": "C24H30B2N2O2", "space_group": "P-1", "property": "refractive index and optical absorption", "method": {"name": "r²SCAN+rVV10 by independent particles, moved to HSE06's gap, without excitons, local fields, phonons or spin–orbit coupling", "program": "dft", "known_error": "In our tests on three crystals of molecules or rare-gas atoms the refractive index was 6 to 9% too high, partly because their relaxed cells are denser than the measured ones."}, "notes": ["Local fields, which are strong in a molecule or a molecular ion, would lower the index most along its bonds, and can halve the birefringence, though they hardly changed a carbonate's.", "The onsets rest on HSE06's gap, which is too narrow in such crystals, and leave out excitons, which lower a real edge and so take back much of that error, or reverse it. In our two tests, that gap lay 0.3 and 0.4 eV above the measured edge of absorption.", "Coordinates of k are in the reciprocal axes of the conventional cell."], "caution": "The crystal's structure or ground state is in some doubt; see the notes after the results.", "values": {"refractive_index_at_long_wavelengths": 1.85, "electronic_permittivity": 3.43, "refractive_index_at_589_nm": 2.03, "refractive_index_at_589_nm_by_polarisation": {"at 41° from c": 1.63, "at 47° from b": 1.94, "at 30° from a": 2.43}, "birefringence_at_long_wavelengths": 0.492, "birefringence_at_589_nm": 0.806, "abbe_number": null, "onset_of_direct_absorption_at_1_per_μm_eV": 2.41, "onset_above_band_gap_eV": 0.0, "onset_of_direct_absorption_at_10_per_μm_eV": 2.44, "direct_absorption_at_589_nm_per_μm": 0, "efficiency_of_an_ideal_solar_cell_0.5_μm_thick_by_direct_absorption_percent": 8.7}, "structure": {"cell": {"a": 6.922, "b": 7.177, "c": 10.797, "alpha": 82.2, "beta": 79.11, "gamma": 69.62}, "sites": [["C", "2i", 0.0341, 0.2283, 0.0612], ["C", "2i", 0.0652, 0.1354, 0.4087], ["C", "2i", 0.14, 0.8148, 0.5301], ["C", "2i", 0.1646, 0.1853, 0.7328], ["C", "2i", 0.2084, 0.9469, 0.4403], ["C", "2i", 0.2145, 0.083, 0.1245], ["C", "2i", 0.2104, 0.2995, 0.6242], ["C", "2i", 0.37, 0.3722, 0.1488], ["C", "2i", 0.3244, 0.0272, 0.7755], ["C", "2i", 0.4466, 0.4805, 0.2314], ["C", "2i", 0.4269, 0.9002, 0.3844], ["C", "2i", 0.4146, 0.2552, 0.5654], ["H", "2i", 0.038, 0.8453, 0.99], ["H", "2i", 0.0868, 0.334, -0.0072], ["H", "2i", 0.0075, 0.2173, 0.783], ["H", "2i", 0.0889, 0.6842, 0.8691], ["H", "2i", 0.087, 0.4223, 0.5878], ["H", "2i", 0.1677, 0.9604, 0.178], ["H", "2i", 0.2357, 0.48, 0.1093], ["H", "2i", 0.2461, 0.669, 0.5551], ["H", "2i", 0.3253, 0.5409, 0.3106], ["H", "2i", 0.3452, 0.012, 0.0523], ["H", "2i", 0.2977, 0.9302, 0.8578], ["H", "2i", 0.4905, 0.6052, 0.1789], ["H", "2i", 0.488, 0.3252, 0.0652], ["H", "2i", 0.4527, 0.3386, 0.4787], ["H", "2i", 0.4159, 0.6192, 0.7288], ["B", "2i", 0.2932, 0.1909, 0.2177], ["O", "2i", 0.1264, 0.2682, 0.3269], ["N", "2i", 0.4765, 0.0153, 0.281]], "relaxed_in": "r²SCAN+rVV10", "starting_structure": "a measured one from the Crystallography Open Database"}, "ground_state": {"method": "r²SCAN+rVV10", "program": "dft", "energy_above_hull_meV_per_atom": 169, "magnetic_order": "none"}, "notes_on_the_results": {"notes": ["Every transition is moved up by 0.69 eV, which makes the least direct gap 2.41 eV, as in HSE06. That is also its band gap.", "The transition across r²SCAN+rVV10's least direct gap, at the zone-boundary point k = (0, 0.5, 0), is weak: its Kane energy 2|p|²/m is 0.53 eV, as a mean over polarisations. The first transition at that point whose mean Kane energy is 1 eV or more lies 1.47 eV higher. But absorption is strong just above that gap, so the transition across the least direct gap doesn't describe the edge.", "Some polarisation reaches 1 per μm at 2.41 eV, and each has done so by 3.79 eV. But they don't all reach it at once until 4.32 eV.", "Up to 9 eV, the mean ε₂, smoothed by 0.1 eV, has 7 peaks, of which the lowest in energy and the most prominent are 2.3 at 2.5 eV, 6.2 at 3.9 eV, 1.4 at 4.8 eV and 2.5 at 5.7 eV.", "The mean index doesn't rise from 656 nm to 486, where it is 1.96 and 1.92, so it has no Abbe number.", "Sunlight (AM1.5G) offers 7.4 mA/cm² above the band gap of 2.41 eV, of which a film 500 nm thick on a mirror, with no reflection at its front, absorbs 4.5. With only the radiative loss of a perfect absorber with that gap, a film's efficiency would be 8.7%.", "The remaining notes are on the crystal's structure and ground state.", "Its volume ends 8% smaller than in the measured structure from which it began. The calculation leaves out thermal and zero-point expansion.", "In our tests on crystals of molecules, so narrow a gap in r²SCAN+rVV10 was typically 25 to 40% narrower than HSE06's, which may itself be too narrow."]}, "run_times": {"this_property": ["HSE06 single point with band energies (60 atoms, 24 k-points, bands at 4 k-points): 58 s on 32 vCPUs (Intel Xeon).", "r²SCAN+rVV10 single point with independent-particle optics (60 atoms, 32 k-points, 16-point k-mesh for the optics, 207 bands, k·p interpolation between the k-points): 34 s on 16 vCPUs (AMD EPYC).", "r²SCAN+rVV10 single point with independent-particle optics (60 atoms, 32 k-points, 1 k-point for the optics, 75 empty bands): 20 s on 16 vCPUs (AMD EPYC).", "Together these used 45 vCPU-minutes."]}}